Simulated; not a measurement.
{"formula": "Ba3CeTe7", "space_group": "Imm2", "property": "Bader charges", "method": {"name": "r²SCAN+rVV10, with Bader's analysis of the density", "program": "our DFT code", "known_error": "In our tests on over 100 crystals, our DFT code's and VASP's mean charges of an element differed by 0.01 e in the median, and by about 0.3 e at most, in perchlorates, where our DFT code's match a calculation with all the electrons."}, "notes": ["Sites are numbered by element in the order of the structure's list, and are given only where an element's atoms differ by 0.05 e or more.", "A Bader charge is not an oxidation state: in a salt it's usually smaller, and in an alloy it also counts how the atoms share the space.", "Our own script averages the atoms' charges, and gives any maximum of the density on a bond between two like atoms of a non-metal or metalloid to those atoms.", "The values leave out spin–orbit coupling.", "The remaining notes are on the crystal's structure and ground state.", "r²SCAN leaves the 4f electron of trivalent Ce at the Fermi level, which can make an insulator a metal. A partly filled 4f shell has several states in r²SCAN, and a calculation can end in one that is up to 0.1 eV per atom above the lowest."], "caution": "The crystal's structure or ground state is in some doubt; see the notes after the results.", "values": {"mean_charges_e": {"Ba": 1.4, "Ce": 1.69, "Te": -0.84}, "charges_of_unlike_sites_e": {"Te1": -1.09, "Te2": -0.61, "Te3": -1.17, "Te4": -0.62}, "mean_basin_volumes_Å3": {"Ba": 28.8, "Ce": 20.8, "Te": 44.0}}, "structure": {"cell": {"a": 6.231, "b": 13.204, "c": 10.116}, "sites": [["Ba", "2a", 0, 0, 0], ["Ba", "4d", 0, 0.2607, 0.287], ["Ce", "2b", 0, 0.5, 0.9038], ["Te", "2a", 0, 0, 0.3503], ["Te", "4c", 0.278, 0, 0.6921], ["Te", "4d", 0, 0.2651, 0.9422], ["Te", "4d", 0, 0.3958, 0.6121]], "relaxed_in": "r²SCAN+rVV10", "starting_structure": "a calculated one, made by putting other elements into a structure from the Materials Project or the Crystallography Open Database and relaxing it with the learned potential PET-OMat"}, "ground_state": {"method": "r²SCAN+rVV10", "program": "our DFT code", "energy_above_hull_meV_per_atom": 60, "magnetic_order": "none"}, "notes_on_the_results": {"notes": ["The remaining notes are on the crystal's structure and ground state.", "In r²SCAN+rVV10, a gap as narrow as this crystal's is often half the real one, or less.", "Its Ce comes out tetravalent, with no moment, which is doubtful in a compound without N, O, F or Cl: in our tests Ce was trivalent in all 30 such compounds that had a gap and a measured structure, though most of their formulas ask for that. So the real crystal, if it exists, may have moments on Ce, and then a narrower gap or none, whatever the method's usual error."]}, "run_times": {"this_property": ["Our DFT code, r²SCAN+rVV10 single point with Bader charges (11 atoms, 96 k-points): 1.9 min on 4 vCPUs (Intel Xeon)."]}}